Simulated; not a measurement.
{"formula": "BPSe4", "space_group": "P222", "property": "Bader charges", "method": {"name": "r²SCAN+rVV10, with Bader's analysis of the density", "program": "our DFT code", "known_error": "In our tests on over 100 crystals, our DFT code's and VASP's mean charges of an element differed by 0.01 e in the median, and by about 0.3 e at most, in perchlorates, where our DFT code's match a calculation with all the electrons."}, "notes": ["A Bader charge is not an oxidation state: in a salt it's usually smaller, and in an alloy it also counts how the atoms share the space.", "Our own script averages the atoms' charges, and gives any maximum of the density on a bond between two like atoms of a non-metal or metalloid to those atoms.", "The remaining notes are on the crystal's structure and ground state.", "The gap in r²SCAN+rVV10 is typically 20 to 30% too narrow, by our tests."], "structure": {"cell": {"a": 5.69, "b": 5.697, "c": 8.928}, "sites": [["B", "1a", 0, 0, 0], ["B", "1f", 0.5, 0, 0.5], ["P", "1b", 0.5, 0, 0], ["P", "1h", 0.5, 0.5, 0.5], ["Se", "4u", 0.2293, 0.208, 0.8786], ["Se", "4u", 0.2939, 0.2319, 0.3766]], "relaxed_in": "r²SCAN+rVV10", "starting_structure": "a calculated one from the Open Quantum Materials Database"}, "values": {"mean_charges_e": {"B": 0.83, "P": 0.52, "Se": -0.34}, "mean_basin_volumes_Å3": {"B": 6.8, "P": 15.2, "Se": 30.7}}, "ground_state": {"method": "r²SCAN+rVV10", "program": "our DFT code", "energy_above_hull_meV_per_atom": 57, "magnetic_order": "none"}, "run_times": {"this_property": ["Our DFT code, r²SCAN+rVV10 single point with Bader charges (12 atoms, 150 k-points): 59 s on 4 vCPUs (AMD EPYC)."]}}